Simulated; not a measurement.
{"formula": "KEuPdO3", "space_group": "C2/m", "property": "lattice thermal conductivity", "of": {"temperature_K": 600}, "method": {"name": "the phonons' Boltzmann equation with three-phonon, four-phonon and isotope scattering but none by spins, and wave-like tunnelling between branches, on forces from r²SCAN", "program": "The DFT code, phono3py 4.13 and FourPhonon 1.3, with our own scripts for the force constants", "known_error": "In our tests near 300 K, some in PBEsol, crystals that were too anharmonic for this method or had imaginary modes came out at 0.3 to 4 times the measured value."}, "notes": ["The forces are those of the ferromagnetic state that was calculated, at 0 K. Heat that the spins carry is left out, and so is their scattering of phonons. That scattering would lower the lattice's part, above all where the spins are disordered. In our test at 300 K, MnF₂, MnO and MnTe, and NiO and Fe₂O₃ with a U, came out at 0.7 to 1.4 times their measured conductivities, but Cr₂O₃ at 3.4 times.", "Wavevectors q are in the reciprocal axes of the conventional cell.", "The remaining notes are on the crystal's structure and ground state.", "r²SCAN puts Eu's filled 4f levels too high, which narrows the gap of a compound of divalent Eu or closes it, and its volume can be 5% too small. It also binds trivalent Eu too weakly, by about 0.6 eV for each Eu atom beyond its usual error, in our test against measurement.", "Beside the open 4f shell of trivalent Ce, Eu or Yb, the gap in r²SCAN usually opens at the 4f levels, and was 4 to 8 times too narrow in our tests on five oxides.", "r²SCAN can choose the wrong magnetic order, or give one to a crystal that really has none."], "caution": "Some of these results are doubtful; see the notes after them.", "values": {"conductivity_W_per_m_K": null}, "structure": {"cell": {"a": 13.132, "b": 3.923, "c": 7.329, "beta": 104.64}, "sites": [["K", "4i", 0.1433, 0, 0.0639], ["Eu", "4i", 0.1509, 0, 0.577], ["Pd", "4i", 0.494, 0, 0.7229], ["O", "4i", 0.0057, 0, 0.3073], ["O", "4i", 0.3323, 0, 0.6321], ["O", "4i", 0.3477, 0, 0.2223]], "relaxed_in": "r²SCAN", "starting_structure": "a measured one from the Crystallography Open Database"}, "ground_state": {"method": "r²SCAN", "program": "dft", "energy_above_hull_meV_per_atom": 0, "magnetic_order": "ferromagnetic", "kind_of_order_is_decided_in_this_method": false}, "notes_on_the_results": {"notes": ["The conductivity isn't settled, since at 600 K the calculated widths of its phonons are on average 12.4% of their frequencies, and we trust this perturbation theory only up to 8%. The fitted force constants give no imaginary phonon.", "The solution itself came to 1.74 W/(m K), as a mean over directions. That and the figures below may be far off, and count as no values. In our tests, crystals that were too anharmonic mostly came out at 0.4 to 0.9 times their measured conductivities, but CuI at 4 times. The force constants were fitted to the forces in 118 randomly displaced supercells, without the long-range forces of Born charges, for which the crystal's gap in r²SCAN is too narrow.", "By direction, the solution came to 2.27 W/(m K) along a, 2.21 along b and 0.80 along c, and its principal values are 0.74, 2.21 and 2.27. The lowest lies 3° from the normal to a and b.", "The heat capacity is 2.61 MJ/(m³ K). In displacements as large as classical thermal motion's, the cubic forces are 27% of the harmonic ones. The strongest bonds set that figure, which says little of a loosely held atom. Over all the modes, most of which carry little heat, the phonons' widths are on average 12.4% of their frequencies. Four-phonon collisions make 18% of the scattering of those that carry the heat.", "Half of the heat is carried by phonons below 49 cm⁻¹, and nine tenths below 170, in a spectrum that reaches 725 and whose widest gap runs from 539 to 666. Half is carried by free paths of over 14 nm, in modes that hold 0.55% of the heat capacity. Half is carried by phonons that are faster than 2.8 km/s, and half by those that live longer than 4.8 ps. These medians follow whichever modes still carry the heat, so more scattering can raise them. Those figures are of the mean over directions. In the worst one, half of the heat is carried by modes that hold 0.17% of the heat capacity, and the carriers' velocities have a median component that way of 1.6 km/s, and their lifetimes a median of 5.8 ps. In the best, those are 0.22%, 2.5 km/s and 5.7 ps.", "By frequency, in steps of 50 cm⁻¹ from zero, the shares of the heat are 50, 29, 8, 5, 1, 1 and 1%, with 5% above 350. By branch, counted from the lowest at each wavevector, the first 6 carry 15, 30, 31, 3, 2 and 1%, and the other 30 together 19%.", "These are the 8 modes with the largest shares of the heat on this mesh of 910 wavevectors, each with its number of equivalent wavevectors, its frequency, speed and lifetime, and their joint share: branch 2 at q = (1/5, 0, 0), ×2, 17 cm⁻¹, 3.1 km/s, 93 ps, 4.8%; branch 3 at q = (1/5, 1/13, 0), ×4, 48 cm⁻¹, 5.5 km/s, 9.9 ps, 3.4%; branch 2 at q = (0, 1/13, 0), ×2, 20 cm⁻¹, 3.0 km/s, 36 ps, 2.4%; branch 3 at q = (1/5, 0, 0), ×2, 30 cm⁻¹, 5.7 km/s, 14 ps, 2.2%; branch 3 at q = (0, 1/13, 0), ×2, 40 cm⁻¹, 5.8 km/s, 9.4 ps, 2.2%; branch 3 at q = (1/5, 1/13, −1/7), ×4, 48 cm⁻¹, 5.2 km/s, 7.4 ps, 2.2%; branch 3 at q = (1/5, 0, −1/7), ×2, 31 cm⁻¹, 4.7 km/s, 14 ps, 2.0%; branch 3 at q = (0, 1/13, 1/7), ×4, 44 cm⁻¹, 5.2 km/s, 5.4 ps, 1.7%. The modes nearest Γ also stand for the longer waves that the mesh misses, so their shares, and those of the lowest frequencies, depend on the mesh. The four-phonon rates are sampled at random, so the lifetime and share of a mode that is scattered mostly that way can be far off.", "It would be 34% higher without four-phonon scattering, the same with one isotope of each element, and the same by relaxation times. Tunnelling between modes gives 20% of it, or 0.34 W/(m K), which is left out of the shares of the heat above. Our own correction for the longest sound waves, which phono3py's mesh samples poorly, gives 11% of the conductivity. In grains of 100 nm, whose walls scatter every phonon, it is 1.45 W/(m K), or 83% as much. That includes 0.34 W/(m K) of tunnelling, which was calculated again with the walls' scattering added to the modes' widths. Of the heat in those grains, tunnelling aside, half is carried below 58 cm⁻¹ and nine tenths below 192, and the lowest three branches carry 70%. With tunnelling, the conductivity within such a grain is 1.81 W/(m K) along a, 1.90 along b and 0.68 along c. Tunnelling isn't calculated again for the mean values without four-phonon scattering and with one isotope of each element, but is held at 0.34 W/(m K).", "By the fitted force constants, the lowest optical mode at Γ is 91 cm⁻¹, moving the atoms mostly along b, with 57% of its kinetic energy on Eu, 20% on K and 17% on Pd; and the lowest mode of the waves that double the cell, at q = (0, 0, 1/2), is 34 cm⁻¹, moving the atoms mostly along b, with 57% of its kinetic energy on Eu, 30% on Pd and 13% on O. Under 40 cm⁻¹ the fit can be off by tens of cm⁻¹, and can hide a weak instability. A mode can be low because its atoms are heavy, so these shares needn't show which atom is held most loosely.", "At 600 K its phonons are strongly damped. Heat then also shifts their frequencies, which is left out, and can change the value by a third or more.", "A separate calculation of its harmonic spectrum, by frozen waves, found no imaginary mode at its own wavevectors.", "The remaining notes are on the crystal's structure and ground state.", "Its Eu has a moment of about 6 μB, which marks it as trivalent, or nearly so. The real trivalent ion has no moment in its ground state, since its orbital moment, which is left out here, cancels its spin. r²SCAN also puts its one empty majority-spin 4f level at or just above the Fermi level, which closes any real gap or makes it far too narrow.", "The magnetic order is undecided, since the lowest states are too close to rank with confidence."]}, "run_times": {"this_property": ["Drawing of randomly displaced supercells: 1 s on 4 vCPUs (Intel Xeon).", "r²SCAN single point, 122 runs (spin-polarised): from 36 s (36 atoms, 3×3×3 k-mesh) to 3.3 min (60 atoms, 48 k-points) on 16 vCPUs (AMD EPYC), summing to 2.7 h.", "phono3py and FourPhonon, phonon Boltzmann transport with three-phonon scattering and randomly sampled four-phonon processes, after a fit of force constants to given forces (12 atoms, 910 three-phonon q-points): 7.3 min on 16 vCPUs (AMD EPYC).", "Together these used 44 vCPU-hours."]}}